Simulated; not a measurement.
{"material": "Pnma ZrPtGe(001) on P6₃/mmc Ti(0001)", "family": "joints between two conductors", "design": {"substrate": "Ti", "film": "ZrPtGe", "fit": 1}, "method": "One abrupt interface between two stoichiometric slabs in vacuum, at 0 K, with the film strained to the substrate. Indices are on the axes of each space group's standard setting. Each crystal was relaxed beforehand in r²SCAN+rVV10 in VASP. The learned potential PET-MAD ranked its faces and endings, and with D3 chose the arrangement, and but for magnetic metals and some other magnets set the film's thinning and inner displacements and each slab's far face, which DFT holds as they are. r²SCAN+rVV10 in our DFT code (PAW, 480 eV, dipole correction) relaxed up to 6 Å on each side of the interface, and the same atoms of each slab alone, for up to three pairs of endings. The values are those of the pair with the highest work of separation less the cost of its two cuts, which is the potential's less what the bare slabs gain in DFT.", "check_against_measurements": {"summary": "The works were compared with published values for 30 pairs. The 6 pairs of solid elements, whose values rest on estimated surface energies, were 0.27 J/m² off (root mean square), but the 24 of a metal on a carbide, nitride or boride, mostly measured as liquid drops and then raised by 28% (the median by which the solid metals' calculated surface energies exceed their liquids' measured surface tensions), were 1.3 J/m² too high on average, and their differences hardly beat predicting none (1.15 against 1.26 J/m²). The work functions of 41 faces, nearly all of elements, were 0.31 eV off, and 0.11 eV too low on average. Works between other compounds, and the distance, are unchecked. About a fifth of the library was added after this comparison: most of its magnets, ordered alloys and semimetals, every crystal of over 24 atoms, and those with Pr, Nd or a noble gas.", "properties": {"work of separation": {"bar": "missed, with an error in a change of 1.18 J/m², against a bar of 0.45 and 1.44 for predicting no change", "least_change_taken_as_resolved": "1.45 J/m²"}, "contact potential": {"bar": "missed, with an error in a change of 0.41 eV, against a bar of 0.30 and 0.82 for predicting no change", "least_change_taken_as_resolved": "0.45 eV"}}}, "warnings": ["Nothing tests how far the two crystals would react in time, or whether this interface could be grown. Other faces, endings or oxygen contents can give very different values."], "substrate": {"formula": "Ti", "space_group": "P6_3/mmc", "lattice_lengths_A": [2.93, 2.93, 4.638], "face": "(0001)", "cells_in_the_ending": 1, "outer_planes_before_relaxing": "Ti, Ti at 2.3 Å", "bare_work_function_eV": 4.69}, "film": {"formula": "ZrPtGe", "space_group": "Pnma", "lattice_lengths_A": [6.677, 3.977, 7.685], "face": "(001)", "cells_in_the_ending": 1, "outer_planes_before_relaxing": "Pt, Ge at 0.4 Å, Zr at 0.9 Å, Zr at 1.9 Å", "on_the_relaxed_bare_face": "each element's outermost atom lies at a depth of 0.0 Å for Pt, 0.0 Å for Ge and 0.6 Å for Zr", "note": "The lattice lengths are the unstrained crystal's, and the bare levels the strained film's.", "bare_work_function_eV": 4.49}, "fit": "2 cells of ZrPtGe(001) on 7 of Ti(0001), with [1-10] along [5-4-10], in 52.0 Å² and 71 atoms; the film is strained by +0.5% and −2.5% in the plane and +1.1% along its normal", "values": {"work_of_separation_J_per_m2": 4.44, "shortest_distance_across_A": 2.47, "contact_potential_eV": -0.19}, "standard_errors": {"work_of_separation_J_per_m2": 0.02, "contact_potential_eV": 0.12, "shortest_distance_across_A": 0.02}, "definitions": {"work_of_separation_J_per_m2": "The energy to part the interface into two relaxed slabs, with the film still strained.", "shortest_distance_across_A": "The shortest distance between an atom of the substrate and one of the film.", "contact_potential_eV": "The film's work function less the substrate's, on the bare faces that join.", "standard_errors": "Rough allowances for tied endings, a field in a slab, charge in r²SCAN's bands or a semimetal's gap on the k-mesh. They aren't statistical, and leave out the method's own error."}, "search": ["the learned potential PET-MAD, with D3's dispersion, relaxed 48 placings of 3 pairs of endings, and has a work of separation of 4.77 J/m² for this one", "Ti ends, before relaxing and in one cell of its face, in Ti, Ti at 2.3 Å", "ZrPtGe ends, before relaxing and in one cell of its face, in Pt, Ge at 0.4 Å, Zr at 0.9 Å, Zr at 1.9 Å"], "other_endings": ["in the same DFT with ZrPtGe ending in Pt, Pt at 1.0 Å, Ge at 1.4 Å, Zr at 1.9 Å, which ranks 0.02 J/m² behind: contact potential +0.04 eV and work of separation 4.48 J/m², with a bare work function of 4.73 eV for ZrPtGe and Pt–Ti nearest across (its joined cell's furthest atom, of Ti, moved 1.71 Å; less sure, for a rearranged joined cell)", "in the same DFT with ZrPtGe ending in Ge, Zr at 0.5 Å, Zr at 1.5 Å, Ge at 2.0 Å, which ranks 0.94 J/m² behind: contact potential −0.74 eV and work of separation 3.56 J/m², with a bare work function of 3.95 eV for ZrPtGe and Ge–Ti nearest across (its joined cell's furthest atom, of Ti, moved 1.05 Å)", "another pair of endings ties with the first, in this ranking or in the potential's alone, so its values could have come first"], "bonding": "shortest distance across 2.47 Å (Pt–Ti, the film's atom first); contacts within 1.17 times their covalent radii and 0.7 Å of both atoms' shortest: Pt–Ti 11.5 per nm² at 2.47–2.87 Å, Ge–Ti 13.5 per nm² at 2.58–3.01 Å, Zr–Ti 7.7 per nm² at 3.02–3.12 Å", "structure": {"cell_A": [[-1.465, 7.612, 0.0], [-5.86, -5.075, 0.0], [0.0, 0.0, 34.56]], "symbols": "Ti Ti Ti Ti Ti Ti Ti Ti Ti Ti Ti Ti Ti Ti Ti Ti Ti Ti Ti Ti Ti Ti Ti Ti Ti Ti Ti Ti Ti Ti Ti Ti Ti Ti Ti Pt Ge Zr Zr Ge Pt Pt Ge Zr Zr Ge Pt Pt Ge Zr Zr Ge Pt Pt Ge Zr Zr Ge Pt Pt Ge Zr Zr Ge Pt Pt Ge Zr Zr Ge Pt", "substrate_atoms": 35, "positions_from_the_learned_potential_A": [[-2.94, -1.69, 6.63], [-4.39, -0.85, 8.81], [-2.93, -1.69, 11.17], [-4.32, -0.97, 13.44], [-2.71, -1.83, 15.87], [-4.4, 0.85, 6.63], [-5.86, 1.69, 8.81], [-4.39, 0.85, 11.17], [-5.95, 1.75, 13.43], [-4.47, 0.81, 15.4], [-1.47, 0.85, 6.63], [-2.93, 1.69, 8.81], [-1.46, 0.85, 11.17], [-2.88, 1.72, 13.41], [-1.52, 0.79, 15.64], [-2.94, 3.38, 6.63], [-4.39, 4.23, 8.81], [-2.93, 3.38, 11.17], [-4.34, 4.16, 13.56], [-3.22, 3.07, 16.06], [-5.87, 3.38, 6.63], [-5.86, -3.38, 8.81], [-5.86, 3.38, 11.17], [-5.88, -3.33, 13.45], [-6.06, 3.52, 15.79], [-5.87, -1.69, 6.63], [-1.46, 4.23, 8.81], [-5.86, -1.69, 11.17], [-1.44, 4.26, 13.62], [-5.62, -1.6, 15.85], [-1.47, 5.92, 6.63], [-1.46, -0.85, 8.81], [-1.46, 5.92, 11.17], [-1.46, -0.87, 13.47], [-1.38, 6.0, 15.88], [-5.97, 2.7, 27.92], [-3.28, -0.42, 27.93], [-3.04, 2.26, 27.27], [-0.91, -0.2, 26.32], [-5.42, 2.05, 25.66], [-3.73, 0.11, 25.33], [-3.53, 2.83, 24.28], [-1.84, 0.88, 23.86], [-6.45, 3.24, 23.4], [-4.25, 0.7, 22.32], [-4.06, 3.42, 21.88], [-1.32, 0.29, 21.46], [-5.92, 2.63, 20.33], [-3.22, -0.48, 20.03], [-3.08, 2.27, 19.55], [-0.79, -0.28, 18.46], [-5.33, 1.99, 17.75], [-3.6, 0.02, 17.61], [-3.04, 5.24, 27.92], [-6.21, -2.96, 27.93], [-5.97, -0.28, 27.27], [-3.84, -2.74, 26.32], [-2.49, 4.59, 25.66], [-0.8, 2.64, 25.33], [-6.46, 0.29, 24.28], [-4.77, -1.66, 23.86], [-3.52, 5.78, 23.4], [-1.32, 3.24, 22.33], [-6.96, 0.88, 21.84], [-4.25, -2.23, 21.46], [-3.0, 5.16, 20.39], [-6.16, -2.99, 20.05], [-5.93, -0.27, 19.46], [-3.78, -2.84, 18.46], [-2.44, 4.62, 17.93], [-1.01, 2.38, 17.66]], "relaxed_positions_A": [[-2.94, -1.69, 6.63], [-4.39, -0.85, 8.81], [-2.93, -1.69, 11.17], [-4.32, -0.96, 13.42], [-2.75, -1.8, 15.82], [-4.4, 0.85, 6.63], [-5.86, 1.69, 8.81], [-4.39, 0.85, 11.17], [-5.97, 1.74, 13.43], [-4.48, 0.83, 15.39], [-1.47, 0.85, 6.63], [-2.93, 1.69, 8.81], [-1.46, 0.85, 11.17], [-2.86, 1.75, 13.4], [-1.55, 0.81, 15.67], [-2.94, 3.38, 6.63], [-4.39, 4.23, 8.81], [-2.93, 3.38, 11.17], [-4.35, 4.15, 13.58], [-3.16, 3.11, 16.0], [-5.87, 3.38, 6.63], [-5.86, -3.38, 8.81], [-5.86, 3.38, 11.17], [-5.88, -3.35, 13.42], [-6.08, 3.48, 15.77], [-5.87, -1.69, 6.63], [-1.46, 4.23, 8.81], [-5.86, -1.69, 11.17], [-1.48, 4.25, 13.66], [-5.65, -1.64, 15.77], [-1.47, 5.92, 6.63], [-1.46, -0.85, 8.81], [-1.46, 5.92, 11.17], [-1.47, -0.85, 13.47], [-1.42, 5.99, 15.88], [-5.97, 2.7, 27.95], [-3.28, -0.42, 27.95], [-3.03, 2.26, 27.3], [-0.91, -0.2, 26.34], [-5.42, 2.06, 25.68], [-3.73, 0.11, 25.36], [-3.52, 2.83, 24.31], [-1.83, 0.88, 23.88], [-6.45, 3.25, 23.43], [-4.24, 0.69, 22.34], [-4.04, 3.42, 21.91], [-1.34, 0.3, 21.46], [-5.91, 2.63, 20.36], [-3.23, -0.47, 20.01], [-3.08, 2.27, 19.57], [-0.77, -0.25, 18.5], [-5.32, 2.01, 17.8], [-3.57, 0.03, 17.55], [-3.04, 5.24, 27.95], [-6.21, -2.96, 27.95], [-5.96, -0.28, 27.3], [-3.84, -2.73, 26.34], [-2.49, 4.59, 25.68], [-0.8, 2.65, 25.36], [-6.45, 0.29, 24.31], [-4.76, -1.66, 23.88], [-3.52, 5.78, 23.43], [-1.32, 3.24, 22.36], [-6.96, 0.88, 21.87], [-4.25, -2.23, 21.47], [-2.99, 5.16, 20.4], [-6.17, -2.97, 20.07], [-5.94, -0.26, 19.48], [-3.81, -2.82, 18.47], [-2.46, 4.62, 17.96], [-0.99, 2.4, 17.66]], "largest_force_eV_per_A": 0.033}, "run_times": ["structure search with the learned potential PET-MAD and D3 (71 atoms): 163 s on 16 vCPUs (AMD EPYC).", "r²SCAN+rVV10 relaxation of a slab in our DFT code, 7 runs (35 to 71 atoms): 71 to 444 s each on 16 vCPUs (AMD EPYC, Intel Xeon).", "r²SCAN+rVV10 single point of a slab in our DFT code, 7 runs (35 to 71 atoms): 29 to 296 s each on 16 vCPUs (AMD EPYC, Intel Xeon)."]}